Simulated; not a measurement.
{"formula": "W0.5Mo0.5", "space_group": "Im-3m", "property": "random alloy", "of": {"alloy": "W1-xMox", "x": 0.5}, "method": {"name": "r²SCAN on a special quasirandom cell of 60 atoms, at 0 K and without the entropy of mixing", "program": "The DFT code, and icet 4.0 for the arrangement", "known_error": "In our tests on six alloys of two metals, the mixing energy missed the measured or fitted one by 17 meV per atom on average, and by 48 in Cu–Au."}, "notes": ["Neither end member was found to have moments, and the cell was calculated without spin.", "The distances are means over each shared site's 8 nearest atoms.", "The formation energy is relative to bcc W and bcc Mo."], "caution": "Some of these results are doubtful; see the notes after them.", "values": {"mixing_energy_meV_per_atom": 0.1, "interaction_parameter_eV_per_shared_site": 0.0, "formation_energy_eV_per_atom": 0.0, "density_g_per_cm3": 14.73, "volume_Å3_per_atom": 15.77, "volume_above_vegards_law_percent": 0.0, "mean_nearest_neighbour_distances_Å": {"W–W": 2.74, "W–Mo": 2.74, "Mo–Mo": 2.73}}, "structure": {"cell": {"a": 3.16}, "sites": [[{"W": 0.5, "Mo": 0.5}, "2a", 0, 0, 0]], "relaxed_in": "r²SCAN", "starting_structure": "one between the relaxed W and Mo, both begun in the structure of W, which is a measured one from the Crystallography Open Database"}, "ground_state": {"method": "r²SCAN", "program": "dft", "energy_above_hull_meV_per_atom": 8}, "notes_on_the_results": {"notes": ["Among measured and predicted phases the hull is of WMo (Pm-3m), and lies 8 meV per atom below the end members in this structure, from which the mixing energy is taken.", "The mixing energy takes the end members on their usual meshes, and would be 0.0 meV per atom with them on the cell's own k-points. In our tests on small cells of metals, the k-points left errors of up to 4 meV per atom in the mixing energy.", "The structure is the supercell's average, in W's symmetry, and the atoms lie up to 0.01 Å from its sites. A learned potential took the relaxation's first steps, and DFT finished it.", "The crystal lies 8 meV per atom above another structure of this formula, one from OQMD in space group Pm-3m. That structure has a formation energy of −0.008 eV per atom and 15.8 Å³ per atom, and is listed with 2 atoms in its primitive cell. On its own mesh of k-points, that structure's gap is zero in r²SCAN."]}, "run_times": {"this_property": ["r²SCAN single point, 8 runs (1 atom): from 1 s (9×9×9 k-mesh, spin-polarised) to 19 s (6,000 k-points) on 4 vCPUs, summing to 44 s.", "r²SCAN single point (60 atoms, 100 k-points): 11 min on 16 vCPUs (AMD EPYC).", "r²SCAN relaxation, 4 runs (1 atom): from 4 s (18×18×18 k-mesh, 4 steps) to 20 s (24×24×24 k-mesh, 4 steps) on 4 vCPUs, summing to 37 s.", "r²SCAN relaxation (60 atoms, 48 k-points, 5 steps): 28 min on 16 vCPUs (AMD EPYC).", "r²SCAN single point with band energies, 2 runs (1 atom, 14×14×14 k-mesh, bands at 413 k-points): 2 s each on 4 vCPUs.", "r²SCAN single point with density of states (1 atom, 21×21×21 k-mesh): 2 s on 4 vCPUs (Intel Xeon 6975P-C).", "r²SCAN+SOC single point with density of states (1 atom, 21×21×21 k-mesh): 7 s on 4 vCPUs (AMD EPYC 9R45).", "The learned potential PET-MAD, first guess at the structure, which DFT may not use (1 atom): 12 s on 4 vCPUs (AMD EPYC).", "The learned potential PET-MAD, relaxations of the shaken end members, with the choice of their supercell (60 atoms): 34 s on 4 vCPUs (AMD EPYC).", "icet and the learned potential PET-MAD, search for a special quasirandom structure, and its relaxation to start DFT from (60 atoms): 27 s on 4 vCPUs (AMD EPYC).", "Together these used 11 vCPU-hours.", "Of these, the runs added for a random alloy's supercell used 10 vCPU-hours.", "Its runs, timed or not, include those on its pure end members."]}}